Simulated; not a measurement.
{"formula": "MgAl2O4", "space_group": "P3m1", "property": "dielectric response", "method": {"name": "r²SCAN perturbation theory, at 0 K", "program": "dft", "known_error": "In our tests against measurements, in r²SCAN, electronic permittivities of main-group and closed-shell compounds were typically 4% too high (65 crystals), and static ones under 20 were 4% off (85, mostly measured at room temperature)."}, "notes": ["The indices and the reflectance, at normal incidence, hold well below the gap and above the vibrations, and the polarisability is by Clausius and Mossotti's relation. A single permittivity is a mean over directions, and the single index and the reflectance follow from the mean electronic permittivity. The principal indices are listed lowest first, and the birefringence is their spread.", "Tensors have x along a and y in the plane of a and b, and a Born tensor is that of the atom at its site's listed position, with a row for each direction of the field. An element's sites are numbered in the structure's order.", "The listed frequencies are harmonic, at Γ and transverse, with each degenerate set given once. Stability away from Γ wasn't calculated.", "The static permittivity is for a cell that keeps its shape, so it leaves out any part from a piezoelectric strain.", "The remaining notes are on the crystal's structure and ground state.", "The gap in r²SCAN is typically 20 to 30% too narrow, by our tests."], "values": {"static_permittivity": 8.08, "electronic_permittivity": 2.92, "ionic_permittivity": 5.16, "refractive_index": 1.71, "principal_refractive_indices": [1.706, 1.708, 1.708], "birefringence": 0.002, "reflectance_below_the_gap": 0.068, "electronic_polarisability_Å3_per_formula_unit": 6.14, "static_permittivity_tensor": [[8.2, 0, 0], [0, 8.2, 0], [0, 0, 7.84]], "electronic_permittivity_tensor": [[2.92, 0, 0], [0, 2.92, 0], [0, 0, 2.91]], "born_charges_e": [{"site": "Mg1", "mean": 2.05, "tensor": [[2.04, 0, 0], [0, 2.04, 0], [0, 0, 2.07]]}, {"site": "Mg2", "mean": 2.02, "tensor": [[2.02, 0, 0], [0, 2.02, 0], [0, 0, 2.03]]}, {"site": "Mg3", "mean": 1.92, "tensor": [[1.8, 0, 0], [0, 1.8, 0], [0, 0, 2.16]]}, {"site": "Mg4", "mean": 2.06, "tensor": [[2.04, 0, 0], [0, 2.04, 0], [0, 0, 2.1]]}, {"site": "Mg5", "mean": 1.99, "tensor": [[1.97, 0, 0], [0, 1.97, 0], [0, 0, 2.02]]}, {"site": "Mg6", "mean": 2.03, "tensor": [[2.01, 0, 0], [0, 2.01, 0], [0, 0, 2.08]]}, {"site": "Al1", "mean": 2.79, "tensor": [[2.52, 0, 0], [0, 2.52, 0], [0, 0, 3.35]]}, {"site": "Al2", "mean": 2.8, "tensor": [[2.51, 0, 0], [0, 2.51, 0], [0, 0, 3.38]]}, {"site": "Al3", "mean": 2.81, "tensor": [[2.76, 0, 0], [0, 2.76, 0], [0, 0, 2.91]]}, {"site": "Al4", "mean": 2.85, "tensor": [[3.07, -0.17, 0.16], [-0.17, 2.88, -0.09], [0.21, -0.12, 2.6]]}, {"site": "Al5", "mean": 2.8, "tensor": [[3.07, -0.32, 0.22], [-0.32, 2.71, -0.13], [0.22, -0.13, 2.62]]}, {"site": "Al6", "mean": 2.82, "tensor": [[3.08, -0.26, 0.15], [-0.26, 2.78, -0.09], [0.11, -0.06, 2.6]]}, {"site": "O1", "mean": -1.9, "tensor": [[-1.91, 0, 0], [0, -1.91, 0], [0, 0, -1.89]]}, {"site": "O2", "mean": -1.92, "tensor": [[-1.96, 0, 0], [0, -1.96, 0], [0, 0, -1.86]]}, {"site": "O3", "mean": -1.91, "tensor": [[-1.9, 0, 0], [0, -1.9, 0], [0, 0, -1.92]]}, {"site": "O4", "mean": -1.92, "tensor": [[-1.91, 0, 0], [0, -1.91, 0], [0, 0, -1.93]]}, {"site": "O5", "mean": -1.91}, {"site": "O6", "mean": -2.0, "tensor": [[-1.85, 0, 0], [0, -1.85, 0], [0, 0, -2.32]]}, {"site": "O7", "mean": -1.87, "tensor": [[-1.88, -0.08, -0.12], [-0.08, -1.97, 0.07], [-0.11, 0.07, -1.76]]}, {"site": "O8", "mean": -1.91, "tensor": [[-1.91, -0.01, -0.01], [-0.01, -1.91, 0], [0, 0, -1.92]]}, {"site": "O9", "mean": -1.9, "tensor": [[-1.9, 0.02, 0.02], [0.02, -1.88, -0.01], [0, 0, -1.93]]}, {"site": "O10", "mean": -1.9, "tensor": [[-1.89, -0.02, 0.03], [-0.02, -1.91, -0.02], [0, 0, -1.91]]}, {"site": "O11", "mean": -1.91, "tensor": [[-1.9, 0, 0.01], [0, -1.91, 0], [0.01, 0, -1.91]]}, {"site": "O12", "mean": -1.95, "tensor": [[-2.07, 0.08, -0.24], [0.08, -1.97, 0.14], [-0.22, 0.13, -1.8]]}], "infrared_active_frequencies_cm-1": [114, 115, 226, 231, 237, 238, 255, 291, 299, 309, 311, 312, 318, 320, 322, 327, 342, 346, 353, 359, 370, 373, 384, 407, 410, 422, 432, 441, 449, 451, 454, 470, 475, 486, 486, 497, 509, 516, 535, 548, 548, 556, 561, 564, 568, 592, 592, 594, 595, 603, 607, 619, 634, 639, 651, 654, 658, 658, 667, 674, 676, 682, 702, 709, 723, 749, 764, 766, 771, 790, 797, 835, 841], "permittivity_that_each_adds": [0.01, 0.0, 0.05, 0.0, 0.0, 0.01, 0.0, 0.03, 0.15, 0.05, 0.09, 0.03, 0.0, 0.07, 0.03, 0.0, 0.01, 0.05, 0.01, 0.0, 0.0, 0.0, 0.04, 0.13, 0.13, 0.03, 0.05, 0.0, 0.0, 0.02, 0.01, 0.1, 0.44, 1.13, 1.21, 0.13, 0.25, 0.06, 0.06, 0.05, 0.02, 0.0, 0.01, 0.02, 0.0, 0.02, 0.0, 0.01, 0.0, 0.0, 0.01, 0.03, 0.01, 0.0, 0.09, 0.05, 0.0, 0.01, 0.13, 0.13, 0.07, 0.01, 0.08, 0.0, 0.0, 0.0, 0.0, 0.0, 0.0, 0.0, 0.0, 0.0, 0.0], "other_optical_frequencies_cm-1": [246, 258, 263, 350, 373, 389, 436, 457, 504], "highest_polar_longitudinal_frequency_cm-1": 859}, "measured": ["Measured on MgAl2O4 (Fd-3m): electronic permittivity 3 (from n squared).", "Measured on MgAl2O4 (Fd-3m): electronic permittivity 2.96 (square of refractive index).", "Measured on MgAl2O4 (cubic spinel, Fd-3m): highest zone-centre phonon 768 cm⁻¹ (single crystal, confocal Raman).", "Measured on MgAl2O4 (spinel, Fd-3m): refractive index 1.72 (visible light).", "Measured on MgAl2O4 (spinel, Fd-3m): refractive index 1.719 (at 589 nm, artificial).", "Measured on MgAl2O4 (spinel, Fd-3m): static permittivity 8.4 (single crystal, 298 K, at 1 MHz).", "Measured on MgAl2O4 (spinel, Fd-3m): static permittivity 8.3 (ceramic, at 1 MHz).", "Measured on MgAl2O4 (spinel, Fd-3m): static permittivity 8.25 (0.03 K, coplanar waveguide resonator frequencies)."], "structure": {"cell": {"a": 5.713, "c": 14.005}, "sites": [["Mg", "1a", 0, 0, 0], ["Mg", "1a", 0, 0, 0.2491], ["Mg", "1a", 0, 0, 0.6223], ["Mg", "1b", "1/3", "2/3", 0.3379], ["Mg", "1b", "1/3", "2/3", 0.58], ["Mg", "1c", "2/3", "1/3", 0.9178], ["Al", "1b", "1/3", "2/3", 0.9611], ["Al", "1c", "2/3", "1/3", 0.2931], ["Al", "1c", "2/3", "1/3", 0.6696], ["Al", "3d", 0.1689, 0.8311, 0.7933], ["Al", "3d", 0.5002, 0.4998, 0.1267], ["Al", "3d", 0.8361, 0.1639, 0.458], ["O", "1a", 0, 0, 0.3857], ["O", "1a", 0, 0, 0.8584], ["O", "1b", "1/3", "2/3", 0.1967], ["O", "1b", "1/3", "2/3", 0.7219], ["O", "1c", "2/3", "1/3", 0.0558], ["O", "1c", "2/3", "1/3", 0.5405], ["O", "3d", 0.1539, 0.8461, 0.5301], ["O", "3d", 0.1845, 0.8155, 0.0472], ["O", "3d", 0.481, 0.519, 0.8726], ["O", "3d", 0.5206, 0.4794, 0.3808], ["O", "3d", 0.815, 0.185, 0.2042], ["O", "3d", 0.8369, 0.1631, 0.7171]], "relaxed_in": "r²SCAN", "starting_structure": "a calculated one from the Materials Project"}, "ground_state": {"method": "r²SCAN", "program": "dft", "energy_above_hull_meV_per_atom": 9, "magnetic_order": "none"}, "notes_on_the_results": {"notes": ["Of the 5.16 that the ions add to the mean permittivity, 1.21 comes from the vibration at 486 cm⁻¹ (kinetic energy 51% O and 42% Al), 1.13 from that at 486 cm⁻¹ (43% O, 38% Al and 19% Mg) and 0.44 from that at 475 cm⁻¹ (64% O and 30% Al). The lowest vibration that adds 0.1 or more is at 299 cm⁻¹ (66% Mg, 20% O and 14% Al), and adds 0.15. The polar vibrations' mean frequency, weighted by what each adds and taken over inverse squares, is 462 cm⁻¹. That leaves out those under 291 cm⁻¹, which together add only 0.08.", "The lowest optical vibration's kinetic energy is 44% O, 43% Al and 13% Mg, and the highest one's 59% O and 36% Al.", "The remaining notes are on the crystal's structure and ground state.", "The crystal lies 9 meV per atom above another structure of this formula, a measured one (COD 9005807) in space group Fd-3m."]}, "run_times": {"this_property": ["r²SCAN DFPT Γ-point phonons, permittivity and Born charges with their ground state (42 atoms, 36 k-points, further k-points of its own for the field's response): 90 s on 16 vCPUs (AMD EPYC)."]}}